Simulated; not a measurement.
{"about": "The threshold displacement energy is the least kinetic energy that one atom of a crystal has to be given for a defect to be left behind. It decides which ions and electrons damage the crystal in plasma etching, ion implantation and electron microscopy, and it depends strongly on the direction of the kick.", "case": "Si, bonded to 4 Si, in Si (diamond structure), kicked in one direction (about 3° off [−3 −1 −1], 57° from pointing at a bonded neighbour)", "series": ["Displacing Si, bonded to 4 Si, in Si (diamond structure), as the kick's direction (indexed in cubic axes) changes", "Displacing an atom A, bonded to 4 A, in crystals A of the diamond structure, with the kick's direction fixed (about 3° off [−3 −1 −1], 57° from pointing at a bonded neighbour), as the crystal changes"], "method": "Born–Oppenheimer molecular dynamics in r²SCAN, in VASP (plane waves to 300 eV, the PAW files Si, one mean-value k-point, no spin, and Gaussian smearing of 0.1 eV), in a cell of 144 atoms at the lattice constants of r²SCAN. One atom of the relaxed crystal is given the kick, and our own velocity Verlet integrator moves the atoms on VASP's forces. Friction on the half of the atoms that lie farthest from the kick stands in for the rest of the crystal. A trajectory ends once every atom is back on a site of its own element, though not necessarily its first one, or once the damage has stopped changing. In this crystal the damage was watched for twice as long as in others, and wasn't relaxed, so it's read from the last, warm frame. Its thresholds may therefore be too low. In a test with a classical potential, 2 of the 18 vacancies that this rule found healed when they were relaxed, and one became a bond defect. In this crystal's own trajectories, some damage healed only after 0.6 to 1.2 ps, but all 16 of the thresholds' pairs that were followed to about 3 ps lasted. The kick is raised in strides of 20%, or more while no atom gets far, and the first stride that leaves damage is halved. Where an atom first went over 1.8 bonds and came back, at under two thirds of the threshold, the kicks 9.5% on either side are tried too.", "limits": "The nuclei are classical and start at rest, with no thermal or zero-point motion, which would blur the threshold. The electrons stay in their lowest state without spin, so excited states and doping play no part. The cell as a whole is neutral, though a vacancy and an interstitial in it can take opposite charges. Damage counts as lasting if it's still there at the end, however small the barrier to its healing, so much of it may not survive at room temperature. A stronger kick doesn't always leave more damage, and a narrow window of damage can be missed between the kicks that were tried, or below them.", "tests_of_the_method": "The cell's size, the friction and the rules for ending a trajectory were tested without DFT, on 180 thresholds in eight classical models of Si, diamond, SiC, GaN, CdTe, quartz and MgO, against longer runs in cells of about 4,000 atoms with no friction, and with the damage relaxed in both. Of the thresholds for any damage, 60% were the same and 86% within 20%, but 8% differed by over a factor of 1.5, and those for a vacancy and an interstitial did about as well. In the same models a search in steps of 9.5% found a lower window of damage in a tenth of the cases, a median 30% lower. The PAW files' errors at short range are from two free atoms' energy in r²SCAN, in VASP at 400 eV, less that with all electrons, in PySCF. Of 24 relaxed vacancy–interstitial pairs that were drawn at random (in Al2O3, AlN, GaAs, Ge, MgO, Si3N4, SiC, SiGe, SiO2), and run for 0.5 ps at about 250 K, 24 lasted. ", "lab_check": "In tetrahedral semiconductors this method passed its check against measurements. It sets r²SCAN's least threshold for a vacancy and an interstitial, over 10 to 16 directions, against one study's least threshold for each atom, as measured by irradiation with electrons: Si in Si, 10.4 against 12.9 eV (−19%, Loferski and Rappaport, Phys. Rev. 111, 432 (1958)); Ge in Ge, 9.52 against 14.5 eV (−34%, Loferski and Rappaport, Phys. Rev. 111, 432 (1958)); C in diamond, 31.1 against 35 eV (−11%, Phys. Rev. B 14, 3690 (1976)); C in SiC (3C), 18 against 21 eV (−14%, Limoge, C. R. Physique 9, 370 (2008)); As in GaAs, 10.4 against 10 eV (+4%, Barry et al., IEEE Trans. Nucl. Sci. 37, 1726 (1990)); P in InP, 10.4 against 8 eV (+30%, Massarani and Bourgoin, Phys. Rev. B 34, 2470 (1986)); Ga in GaN, 23.7 against 19 eV (+25%, IEEE Trans. Nucl. Sci. (2002)). The median error is 19%, against a pass mark of 25%. Of the 13 pairs whose measured values differ by a factor of 1.5 or more, 11 are in the right order, against a mark of 80%, and the error in their log ratios is 32% of those ratios' size, against a mark of 50%. Our rule for an empty site was changed after InP's first results had been seen. That is 7 of the 14 atoms that were planned, and the rest were left out for their cost and their little use in chips. Indium in InP wasn't among them, as its two measurements disagree (3 to 4 eV, and 6.7), but our 10.4 eV is at least 55% over both, and with 6.7 the pairs' order would just miss its mark. Our damage may be among any element and has to last only a picosecond or less, whereas a measurement is put down to one element, and sees only defects that last far longer.", "crystal_in_r²SCAN": {"name": "Si (diamond structure)", "axes_in_which_directions_are_indexed_Å": {"a": [5.44, 0.0, 0.0], "b": [0.0, 5.44, 0.0], "c": [0.0, 0.0, 5.44]}, "volume_per_atom_Å³": 20.12, "masses_Da": {"Si": 28.08}, "shortest_distance_between_the_supercell's_images_Å": 15.9, "the_struck_atom's_bonds_Å": {"Si": [2.36, 2.36, 2.36, 2.36]}, "the_struck_atom's_Bader_charge": 0.0, "mean_Bader_charges": {"Si": 0.0}}, "direction": {"name": "about 3° off [−3 −1 −1], 57° from pointing at a bonded neighbour", "unit_vector": [-0.925, -0.259, -0.278], "atoms_near_its_line": [{"element": "Si", "ahead_Å": 1.23, "aside_Å": 2.01}, {"element": "Si", "ahead_Å": 1.28, "aside_Å": 1.98}, {"element": "Si", "ahead_Å": 3.22, "aside_Å": 2.1}, {"element": "Si", "ahead_Å": 3.27, "aside_Å": 2.02}, {"element": "Si", "ahead_Å": 4.5, "aside_Å": 0.24}]}, "threshold_displacement_energy_in_r²SCAN": {"for_any_lasting_damage": {"eV": 21.6, "between_eV": [20.6, 22.6]}, "for_a_vacancy_and_an_interstitial": {"eV": 21.6, "between_eV": [20.6, 22.6]}, "about": "Each is the middle of the two kicks that it lies between. The second needs an empty site: one that is left over when as many sites as possible are each given an atom of their own, within 0.8 of their shortest bond, or 0.65 for an atom of another element that has a nearer site. Since this crystal's frames are warm, the atom that started on a site also fills it from within a whole bond, if it's on no other site. The second is usually sought up to three times the first, or 153 eV. The first also counts switched bonds and swapped atoms. Either counts damage among any of the crystal's elements, and not only the struck one."}, "kicks_tried_in_r²SCAN": [{"kick_eV": 6.91, "outcome": "no damage: the crystal healed", "farthest_move_of_the_struck_atom_Å": 1.91, "most_kinetic_energy_of_another_atom_eV": 2.7, "fs": 227, "steps": 65, "drift_in_energy_as_percent_of_the_kick": -0.1}, {"kick_eV": 8.29, "outcome": "no damage: the crystal healed", "farthest_move_of_the_struck_atom_Å": 2.26, "most_kinetic_energy_of_another_atom_eV": 2.7, "fs": 241, "steps": 72, "drift_in_energy_as_percent_of_the_kick": -0.1}, {"kick_eV": 9.95, "outcome": "no damage: the crystal healed", "farthest_move_of_the_struck_atom_Å": 2.54, "most_kinetic_energy_of_another_atom_eV": 2.5, "fs": 253, "steps": 77, "drift_in_energy_as_percent_of_the_kick": 0.1}, {"kick_eV": 11.9, "outcome": "no damage: the crystal healed", "farthest_move_of_the_struck_atom_Å": 2.73, "most_kinetic_energy_of_another_atom_eV": 1.9, "fs": 191, "steps": 64, "drift_in_energy_as_percent_of_the_kick": -0.1}, {"kick_eV": 14.3, "outcome": "no damage: the crystal healed", "farthest_move_of_the_struck_atom_Å": 2.88, "most_kinetic_energy_of_another_atom_eV": 3.2, "fs": 338, "steps": 99, "drift_in_energy_as_percent_of_the_kick": -0.5}, {"kick_eV": 17.2, "outcome": "no damage: the crystal healed", "farthest_move_of_the_struck_atom_Å": 3.0, "most_kinetic_energy_of_another_atom_eV": 4.8, "fs": 247, "steps": 88, "drift_in_energy_as_percent_of_the_kick": -0.3}, {"kick_eV": 20.6, "outcome": "no damage: the crystal healed", "farthest_move_of_the_struck_atom_Å": 3.82, "most_kinetic_energy_of_another_atom_eV": 7.7, "fs": 386, "steps": 127, "drift_in_energy_as_percent_of_the_kick": -0.3}, {"kick_eV": 22.6, "outcome": "damage (empty sites: 1 Si; atoms between sites or sharing one: 2 Si)", "farthest_move_of_the_struck_atom_Å": 4.55, "most_kinetic_energy_of_another_atom_eV": 9.4, "fs": 810, "steps": 216, "drift_in_energy_as_percent_of_the_kick": -0.6}, {"kick_eV": 24.8, "outcome": "counted as a vacancy and an interstitial: a chain of replacements ran 15.9 Å, right across the periodic cell, and its last atom filled the image of its own vacancy, which in a large crystal wouldn't be there", "farthest_move_of_the_struck_atom_Å": 4.71, "most_kinetic_energy_of_another_atom_eV": 11.3, "fs": 955, "steps": 252, "drift_in_energy_as_percent_of_the_kick": -0.7}], "course_of_the_weakest_damaging_kick_in_r²SCAN": {"kick_eV": 22.6, "columns": ["fs", "the struck atom's distance from its site, Å", "its kinetic energy, eV", "the cell's potential energy, eV"], "rows": [[3.63, 0.45, 21.43, 1.17], [5.5, 0.67, 20.25, 2.32], [7.42, 0.9, 19.0, 3.49], [11.45, 1.34, 17.1, 5.04], [16.72, 1.9, 15.84, 5.9], [24.66, 2.68, 10.78, 10.69], [36.27, 3.14, 0.1, 11.19], [54.68, 3.09, 0.02, 12.25], [81.8, 3.02, 0.05, 17.78]], "highest_potential_energy": {"eV": 18.05, "as_percent_of_the_kick": 80, "fs": 89.1, "the_struck_atom's_distance_from_its_site_Å": 3.0}, "most_kinetic_energy_of_another_atom": {"element": "Si", "eV": 9.38, "fs": 37.7}, "closest_approaches_Å": {"Si–Si": 1.63}, "error_of_the_PAW_files_for_two_free_atoms_that_close_as_percent_of_the_kick": {"Si–Si": -0.3}}, "what_it_leaves_in_r²SCAN": {"kick_eV": 22.6, "the_struck_atom_ends": "on another site of its own element, 4.3 Å from its start", "empty_sites": [{"element": "Si", "from_the_struck_atom's_site_Å": 0.0}], "atoms_out_of_place": 2, "those_atoms": [{"atom": "another Si (number 13)", "moved_Å": 2.12, "nearest_site": "Si", "from_that_site_Å": 1.38, "from_the_nearest_empty_site_or_its_periodic_image_Å": 6.63, "shares_that_site_with_number": 18, "neighbours_Å": [["Si", 2.31], ["Si", 2.34], ["Si", 2.56], ["Si", 2.58], ["Si", 2.73]]}, {"atom": "another Si (number 18)", "moved_Å": 1.18, "nearest_site": "Si", "from_that_site_Å": 1.18, "from_the_nearest_empty_site_or_its_periodic_image_Å": 7.7, "shares_that_site_with_number": 13, "neighbours_Å": [["Si", 2.31], ["Si", 2.31], ["Si", 2.51], ["Si", 2.52]]}], "atoms_that_took_a_like_atom's_site": 1}, "energies_by_method": {"about": "Single points in VASP, without spin, on the r²SCAN structures from the kick of 22.6 eV, each less the perfect cell's energy in the same method. They show how far the methods agree on the energies behind the threshold, and aren't thresholds themselves.", "potential_energy_of_its_highest_frame": {"r²SCAN": {"eV": 18.05}, "PBEsol": {"eV": 15.58, "percent_over_r²SCAN": -13.7}, "RPBE": {"eV": 16.56, "percent_over_r²SCAN": -8.2}, "HSE06": {"eV": 18.55, "percent_over_r²SCAN": 2.8}, "with_other_settings": {"r²SCAN on four k-points": {"eV": 17.92, "percent_over_r²SCAN": -0.7}}, "the_methods_agree_on_its_sign": true}}, "projectiles_from_r²SCAN's_threshold_for_any_damage": {"about": "The least energy with which each could hand a free atom of this element 21.6 eV, in one head-on collision. These aren't a real ion's thresholds: it loses energy on its way in and pushes on several atoms at once, but in a compound can hand on more by way of another element's atom.", "ions_eV": {"H": 161.0, "He": 49.5, "B": 26.9, "F": 22.4, "Ar": 22.3, "As": 27.2, "Xe": 37.2}, "electron_keV": 226.0}, "structures": {"about": "Lengths are in Å, positions are Cartesian, and atoms are counted from 0.", "primitive_cell": {"symbols": ["Si", "Si"], "cell": [[0.0, 2.72, 2.72], [2.72, 0.0, 2.72], [2.72, 2.72, 0.0]], "positions": [[4.0801, 4.0801, 4.0801], [0.0, 0.0, 0.0]]}, "struck_atom_of_the_primitive_cell": 0, "supercell_in_primitive_vectors": [[-5, 2, 2], [-2, 5, -1], [-1, -2, -2]], "struck_atom_of_the_supercell": {"number": 0, "starts_at": [12.24, -17.68, -4.08]}, "supercell_after_the_kick_of_22.6_eV": {"symbols": ["Si", "Si", "Si", "Si", "Si", "Si", "Si", "Si", "Si", "Si", "Si", "Si", "Si", "Si", "Si", "Si", "Si", "Si", "Si", "Si", "Si", "Si", "Si", "Si", "Si", "Si", "Si", "Si", "Si", "Si", "Si", "Si", "Si", "Si", "Si", "Si", "Si", "Si", "Si", "Si", "Si", "Si", "Si", "Si", "Si", "Si", "Si", "Si", "Si", "Si", "Si", "Si", "Si", "Si", "Si", "Si", "Si", "Si", "Si", "Si", "Si", "Si", "Si", "Si", "Si", "Si", "Si", "Si", "Si", "Si", "Si", "Si", "Si", "Si", "Si", "Si", "Si", "Si", "Si", "Si", "Si", "Si", "Si", "Si", "Si", "Si", "Si", "Si", "Si", "Si", "Si", "Si", "Si", "Si", "Si", "Si", "Si", "Si", "Si", "Si", "Si", "Si", "Si", "Si", "Si", "Si", "Si", "Si", "Si", "Si", "Si", "Si", "Si", "Si", "Si", "Si", "Si", "Si", "Si", "Si", "Si", "Si", "Si", "Si", "Si", "Si", "Si", "Si", "Si", "Si", "Si", "Si", "Si", "Si", "Si", "Si", "Si", "Si", "Si", "Si", "Si", "Si", "Si", "Si"], "cell": [[10.8802, -8.1601, -8.1601], [10.8802, -8.1601, 8.1601], [-10.8802, -8.1601, -8.1601]], "positions": [[8.33, -18.89, -5.4], [8.36, -21.92, -8.38], [17.66, -15.03, -1.47], [13.25, -19.19, -5.12], [6.76, -12.23, -9.53], [2.73, -16.3, -13.58], [9.54, -12.26, -6.85], [5.52, -16.39, -10.84], [9.53, -14.81, -4.03], [5.36, -18.96, -8.31], [12.27, -12.2, -4.1], [8.35, -16.3, -7.98], [12.16, -14.84, -1.33], [6.16, -19.54, -5.94], [14.9, -12.26, -1.43], [11.16, -16.18, -5.1], [17.93, -9.49, -1.29], [13.71, -13.51, -5.48], [17.21, -12.99, 0.58], [13.28, -16.12, -2.97], [20.73, -9.41, 1.56], [16.34, -13.57, -2.71], [3.89, -9.43, -9.71], [-0.02, -13.67, -13.56], [6.7, -9.53, -6.85], [2.81, -13.73, -10.86], [9.56, -6.84, -6.69], [5.39, -10.89, -10.91], [6.84, -12.22, -4.08], [2.74, -16.35, -8.16], [9.45, -9.49, -4.1], [5.49, -13.63, -8.13], [12.25, -6.83, -4.05], [8.13, -10.86, -8.18], [9.44, -12.12, -1.28], [5.45, -16.36, -5.41], [12.25, -9.51, -1.4], [8.13, -13.63, -5.52], [15.03, -6.87, -1.33], [10.82, -10.87, -5.43], [12.22, -12.24, 1.35], [8.21, -16.33, -2.75], [14.95, -9.48, 1.42], [10.86, -13.41, -2.64], [17.66, -6.93, 1.36], [13.6, -10.84, -2.76], [17.82, -9.51, 4.05], [13.62, -13.53, 0.05], [1.34, -9.52, -6.84], [-2.74, -13.58, -10.83], [3.95, -6.9, -6.85], [0.25, -11.0, -11.1], [4.06, -9.55, -4.08], [0.04, -13.66, -8.16], [6.87, -6.83, -4.09], [2.73, -10.88, -8.22], [9.58, -4.17, -4.11], [5.36, -8.16, -8.25], [6.69, -9.51, -1.33], [2.71, -13.59, -5.44], [9.5, -6.76, -1.36], [5.44, -10.89, -5.43], [12.31, -4.15, -1.4], [8.08, -8.24, -5.49], [6.73, -12.17, 1.39], [2.68, -16.28, -2.72], [9.52, -9.52, 1.38], [5.48, -13.6, -2.74], [12.26, -6.82, 1.34], [8.1, -10.78, -2.67], [14.99, -4.08, 1.36], [10.85, -8.17, -2.76], [12.28, -9.54, 4.06], [8.03, -13.56, 0.01], [14.94, -6.78, 4.11], [10.92, -10.81, 0.01], [17.74, -6.85, 6.73], [13.6, -10.93, 2.71], [-1.39, -6.72, -6.82], [-5.41, -10.82, -10.96], [1.38, -6.83, -4.1], [-2.64, -10.91, -8.35], [4.09, -4.08, -4.05], [0.01, -8.12, -8.15], [1.37, -9.48, -1.33], [-2.75, -13.61, -5.46], [4.09, -6.83, -1.32], [-0.04, -10.87, -5.49], [6.77, -4.03, -1.47], [2.68, -8.24, -5.43], [9.72, -1.4, -1.47], [5.29, -5.59, -5.42], [3.85, -9.58, 1.61], [-0.05, -13.5, -2.69], [6.72, -6.83, 1.37], [2.69, -10.84, -2.68], [9.54, -4.11, 1.27], [5.42, -8.16, -2.76], [6.77, -9.56, 4.05], [2.66, -13.58, 0.05], [9.49, -6.79, 4.09], [5.33, -10.78, 0.15], [12.2, -4.05, 4.06], [8.12, -8.18, 0.0], [12.14, -6.77, 6.82], [8.16, -10.89, 2.72], [14.96, -4.03, 6.9], [10.89, -8.16, 2.73], [-1.35, -4.08, -4.09], [-5.38, -8.16, -8.2], [-1.33, -6.8, -1.28], [-5.35, -10.81, -5.48], [1.4, -4.09, -1.38], [-2.68, -8.1, -5.42], [4.09, -1.31, -1.39], [0.02, -5.44, -5.43], [1.44, -6.71, 1.42], [-2.68, -10.89, -2.74], [4.15, -3.98, 1.32], [0.02, -8.18, -2.7], [6.93, -1.32, 1.29], [2.72, -5.49, -2.71], [4.07, -6.75, 4.11], [0.09, -10.78, 0.13], [6.8, -4.06, 4.08], [2.71, -8.19, 0.08], [9.53, -1.37, 4.08], [5.47, -5.39, -0.03], [9.64, -3.92, 6.82], [5.35, -8.21, 2.73], [12.19, -4.13, 9.57], [8.12, -8.21, 5.38], [-1.38, -1.35, -1.37], [-5.4, -5.43, -5.39], [1.34, -1.36, 1.38], [-2.72, -5.45, -2.72], [4.07, 1.41, 1.38], [0.01, -2.72, -2.72], [4.12, -1.35, 4.08], [0.09, -5.42, -0.02], [6.79, 1.33, 4.11], [2.73, -2.67, -0.02], [4.08, 4.01, 4.12], [-0.03, -0.02, 0.04]]}}, "run_times": ["r²SCAN relaxation of the crystal's own cell in VASP (2 atoms): 25 s on 16 vCPUs (AMD EPYC).", "r²SCAN relaxation in VASP (144 atoms): 186 s on 32 vCPUs (AMD EPYC).", "a leg of a r²SCAN trajectory in VASP, 12 runs (144 atoms): 423 to 3,657 s each on 32 vCPUs (AMD EPYC, Intel Xeon).", "single points in VASP (r²SCAN, PBEsol, RPBE), 2 runs (144 atoms): 143 to 276 s each on 32 vCPUs (Intel Xeon).", "single point in VASP (r²SCAN), 2 runs (144 atoms): 184 to 209 s each on 32 vCPUs (Intel Xeon).", "single points in VASP (r²SCAN, HSE06), 2 runs (144 atoms): 1,165 to 1,559 s each on 32 vCPUs (AMD EPYC, Intel Xeon).", "r²SCAN single point in VASP, with Bader's charges by critic2 (144 atoms): 74 s on 32 vCPUs (AMD EPYC)."]}